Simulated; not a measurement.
{"formula": "Zr5Si3", "space_group": "P6_3/mcm", "property": "sound speeds, the Debye temperature, and rough estimates of the thermal conductivity", "method": {"name": "Christoffel's equation for sound, starting from the crystal as relaxed in r²SCAN+D3", "program": "dft", "run_in": "r²SCAN+D3", "by_quantity": ["Debye temperature, longitudinal speed of sound, transverse speed of sound: r²SCAN+D3, from the elastic constants"], "in_general": "The elastic constants, from strained cells in the ground state's own method, give the speeds and the Debye temperature. Cahill's model gives the conductivity of a glass, and Slack's formula a rough one for the crystal, with no scattering calculated and the anharmonicity guessed from Poisson's ratio. In our test on 51 measured crystals, with r²SCAN's elastic constants, Slack's was typically off by a factor of 2.6, either way. The ground state's own program gives the stresses. Our own scripts fit the elastic constants to them, and apply the published formulas."}, "values": {"longitudinal_sound_speed_of_a_polycrystal_in_km/s": 6.63, "shear_sound_speed_of_a_polycrystal_in_km/s": 3.95, "Debye_mean_of_the_sound_speeds_in_km/s": 4.37, "highest_sound_speed_in_any_direction_in_km/s": 6.88, "lowest_sound_speed_in_any_direction_in_km/s": 3.81, "acoustic_impedance_of_a_polycrystal_in_MRayl": 39.2, "Debye_temperature_from_the_elastic_constants_in_K": 487, "least_lattice_thermal_conductivity_at_300_K_by_Cahill's_model_in_W/(m_K)": 0.97, "lattice_thermal_conductivity_at_300_K_by_Slack's_formula_in_W/(m_K)": null}, "structure": {"cell": {"a": 7.96, "c": 5.538}, "sites": [["Zr", "4d", "1/3", "2/3", 0], ["Zr", "6g", 0.2535, 0, 0.25], ["Si", "6g", 0.6109, 0, 0.25]], "relaxed_in": "r²SCAN+D3", "starting_structure": "a measured one from the Crystallography Open Database"}, "notes_on_the_results": {"notes": ["Sound, from the elastic constants by the DFT code's r²SCAN+D3: in a polycrystal 6.63 km/s lengthwise and 3.95 in shear, from a bulk modulus of 137 GPa, a shear modulus of 92.0 GPa and a density of 5.91 g/cm³. Its acoustic impedance is 39.2 MRayl.", "The three waves' speeds in km/s are 6.88, 3.93 and 3.81 along a; 6.57, 3.81 and 3.81 along c. Over all directions they range from 3.81 to 6.88.", "Debye temperature: 487 K, from a mean speed of 4.37 km/s, which is over the single crystal's directions and weights the slowest waves most.", "Cahill's model gives 0.97 W/(m K) at 300 K for the conductivity that its lattice would have as a glass, which is roughly the least that it could have.", "In r²SCAN+D3 it is a metal, whose electrons carry and scatter heat, so Slack's estimate is left out."]}, "run_times": {"this_calculation": ["r²SCAN+D3 relaxation in a fixed cell for the elastic constants, 4 runs (16 atoms, 972 k-points): from 42 s to 2.1 min (both of those: 4 steps) on 16 vCPUs, summing to 5.4 min."]}}